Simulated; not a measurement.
{"formula": "Ga3O3(PO4)", "space_group": "R3m", "property": "surface energy and band edges", "of": {"face": "(1 1 -2 3)", "terminations": ["O, with Ga at 0.14 Å, O at 0.74 Å, half a plane of O at 1.21 Å, Ga at 1.34 Å, O at 1.86 Å, O at 1.95 Å, Ga at 2.10 Å and GaO at 2.51 Å beneath it as cut", "O, with half a plane of O at 1.10 Å, P at 1.37 Å, GaO at 1.70 Å, O at 1.95 Å and O at 2.35 Å beneath it as cut"]}, "method": {"name": "r²SCAN on a slab", "program": "dft"}, "notes": ["The cut isn't flat, but goes round some atoms.", "The cut breaks 17.7 Ga–O (1.86 to 2.14 Å) bonds per nm², for the two new faces together.", "The slab's two sides differ, so its energy and stress are their means, and any pair of numbers is in the order of the terminations.", "The slab is bare and stoichiometric. A learned potential (PET-OMat) chose its cut.", "The remaining notes are on the crystal's structure and ground state.", "The gap in r²SCAN is typically 20 to 30% too narrow, by our tests."], "caution": "Some of these results are doubtful; see the notes after them.", "values": {"mean_surface_energy_J_per_m2": null, "ionisation_energy_eV": null, "electron_affinity_eV": null}, "structure": {"cell": {"a": 7.904, "c": 6.739}, "sites": [["Ga", "9b", 0.1299, 0.8701, 0], ["P", "3a", 0, 0, 0.5894], ["O", "3a", 0, 0, 0.8238], ["O", "9b", 0.207, 0.793, 0.772], ["O", "9b", 0.2265, 0.7735, 0.1965]], "relaxed_in": "r²SCAN", "starting_structure": "a measured one from the Crystallography Open Database", "slab": {"atoms": 99, "thickness_A": 17.6, "surface_cell": {"a": 5.09, "b": 12.28, "gamma": 85.1}}}, "ground_state": {"method": "r²SCAN", "program": "dft", "energy_above_hull_meV_per_atom": 0, "magnetic_order": "none"}, "notes_on_the_results": {"notes": ["As cut, the slab has an electric field inside, from a polar cut or from charge that passes between its sides, and it wasn't relaxed. Another termination of this face needn't have one. Such a field tilts a slab's levels, and makes its energy depend on its thickness. So its figures are unreliable, and none is given as a value."], "on_the_method": {"known_error": "None applies, since it gives no value."}}, "run_times": {"this_property": ["The learned potential PET-OMat, first guess at the structure, which DFT may not use (11 atoms): 14 s on 4 vCPUs (Intel Xeon).", "The learned potential PET-OMat, screening and relaxations of candidate slabs, 5 runs (at most 128 atoms): from 1.7 min (1 face) to 7.7 min (13 faces) on 16 vCPUs, summing to 19 min.", "r²SCAN single point, 21 runs: from 24 s (55 atoms, 16 k-points, cell with vacuum) to 9.8 min (132 atoms, 45 k-points, cell with vacuum) on 16 vCPUs (AMD EPYC), summing to 50 min.", "r²SCAN single point, 9 runs: from 13 s (11 atoms, 96 k-points) to 31 s (22 atoms, 63 k-points) on 4 vCPUs, summing to 2.9 min.", "r²SCAN relaxation in a fixed cell (33 atoms, 12 k-points, cell with vacuum, 6 steps): 2.0 min on 4 vCPUs (Intel Xeon Platinum 8488C).", "r²SCAN relaxation in a fixed cell (55 atoms, 12 k-points, cell with vacuum, 6 steps): 35 s on 16 vCPUs (AMD EPYC).", "r²SCAN single point with band energies (55 atoms, 16 k-points, bands at 29 k-points, cell with vacuum): 55 s on 16 vCPUs (AMD EPYC).", "r²SCAN single point with band energies, 2 runs (11 atoms, bands at 1 k-point): 7 s (4×4×4 k-mesh) and 8 s (54 k-points) on 4 vCPUs (AMD EPYC).", "HSE06 single point with band energies (11 atoms, 54 k-points, bands at 3 k-points): 10 s on 16 vCPUs (AMD EPYC).", "HSE06 single point (33 atoms, 6 k-points, cell with vacuum): 2.8 min on 16 vCPUs (AMD EPYC).", "Together these used 20 vCPU-hours.", "These runs were for 8 cuts of its faces together."]}}